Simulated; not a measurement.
{"formula": "SrIrGe2", "space_group": "Cmcm", "property": "optical response and colour of a metal", "method": {"name": "r²SCAN", "program": "dft", "known_error": "In our tests on 21 metals, its reflectance near 633 nm missed the measured one by 4 percentage points in the median, but by 19 to 28 in copper, TiN and AuAl₂, and in an earlier test by 38 in VN."}, "notes": ["The spectrum is that of independent particles, without local fields or spin–orbit coupling. The free electrons' damping isn't calculated, but taken as 0.1 eV. The transitions between bands are smeared by 0.1 eV, and their lifetimes, which would smooth peaks and dips, are left out.", "A reflectance is a flat surface's at normal incidence, and the colour is that of its mirror reflection in daylight. They and ε are means over polarisations. The film is free-standing and has that mean ε, and the sunlight is AM1.5G. The sphere is far smaller than the wavelength, and a value for a range is a mean over photon energy.", "The lowest plasmon is taken as the first energy at which ε₁ rises through zero with an ε₂ under 2, or under 5 if that zero is sharp. The strongest peak of energy loss can lie far higher. Over 8 eV ε₁ often grazes zero, so the plasmon can be many eV wide, and another zero could have counted. Its energy hasn't been tested against measurement."], "caution": "The crystal's structure or ground state is in some doubt; see the notes after the results.", "values": {"unscreened_plasma_energy_of_free_electrons_eV": 4.35, "least_unscreened_plasma_energy_over_polarisations_eV": 3.2, "polarisation_of_plasmon_and_onset": "along a", "lowest_plasmon_eV": 15.17, "interband_onset_eV": null, "reflectance_percent": {"450 nm": 35, "550 nm": 41, "633 nm": 44, "650 nm": 44}, "permittivity_at_633_nm": {"ε1": -0.07, "ε2": 11}, "interband_ε2": {"0.5 eV": 36, "0.75 eV": 30, "1 eV": 21, "1.25 eV": 18, "1.5 eV": 13, "2 eV": 11, "3 eV": 9.3, "5 eV": 7.9}, "plasmonic_quality_−ε1/ε2_at_633_nm": 0.01, "colour_CIELAB": {"L*": 70, "a*": 1, "b*": 6, "C*": 7}, "sunlight_absorbed_by_an_opaque_piece_percent": 49, "daylight_through_a_10_nm_film_percent": 40, "width_of_hyperbolic_range_eV": 0.0, "absorption_of_a_small_sphere_in_water_um2_per_um3": {"400 to 700 nm": 20, "700 to 1350 nm": 8.8}, "mean_interband_ε2_from_800_to_2500_nm": 23}, "structure": {"cell": {"a": 4.078, "b": 11.66, "c": 7.106}, "sites": [["Sr", "4c", 0, 0.0591, 0.25], ["Ir", "4c", 0, 0.7858, 0.25], ["Ge", "8f", 0, 0.3336, 0.0502]], "relaxed_in": "r²SCAN", "starting_structure": "a calculated one from the Alexandria database"}, "ground_state": {"method": "r²SCAN", "program": "dft", "energy_above_hull_meV_per_atom": 63, "magnetic_order": "none"}, "notes_on_the_results": {"notes": ["The free electrons' plasma energy is 4.35 eV (5.2 along a, 3.2 along b and 4.4 along c). The plasmon is given for light polarised along a, where the crystal conducts best. That polarisation's ε₁ first rises through zero at 1.93 eV, but with an ε₂ of 12 that is too damped to count as a plasmon. The lowest zero that is sharp, or has little loss, is the plasmon at 15.17 eV.", "For light polarised along a, the ε₂ of the transitions between bands is already over 1 at 0.3 eV, the lowest energy that is looked at, so no onset is given. A clear window, in which it stays under 1 just above the plasmon, is looked for only where the plasmon lies under 5 eV.", "At 633 nm, by axis, ε is 0.24 + 12i along a, 0.20 + 8.5i along b and −0.65 + 13i along c. Depending on the polarisation, it reflects 45% along a, 39% along b and 47% along c, a contrast of 8 points.", "The absorption of a small sphere of it in water has no strong, clear peak between 0.5 and 5 eV, but rises to 45 μm² per μm³ by 5 eV. The sphere's plasmon needs ε₁ near −3.5 and a small ε₂.", "From 4.98 eV to 7.49 eV, ε₁ is negative for one polarisation and positive for another, and that is the widest of several such stretches. But to count as hyperbolic it has to be larger in size than ε₂ in both, and no such range is 0.05 eV wide. Within that stretch it comes nearest at 6.88 eV, where ε is −4.8 + 7.5i along a, 1.9 + 6.1i along b and −2.7 + 8.3i along c.", "The remaining notes are on the crystal's structure and ground state.", "Another structure of this formula, one from Alexandria in space group Cmcm too but with its atoms arranged differently, lies 53 meV per atom below the crystal."]}, "run_times": {"this_property": ["r²SCAN single point with independent-particle optics (8 atoms, 384 k-points, 126 bands, k·p interpolation between the k-points): 93 s on 4 vCPUs (AMD EPYC)."]}}